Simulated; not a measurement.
{"material": "amorphous B₀.₆Dy₀.₄O₀.₉₁N₀.₃₉ on 4H-SiC", "family": "amorphous insulators on GaN and silicon carbide", "design": {"channel": "4H-SiC", "host": "B", "guest": "Dy", "share": 0.4, "nitrogen": 0.3}, "what": "one periodic stack of amorphous B₀.₆Dy₀.₄O₀.₉₁N₀.₃₉ and 4H-SiC(0001), with two interfaces", "formula": "Dy20B30C120H24N22O54Si120", "method": "Quenched from the melt with the learned potential PET-MAD, and partly relaxed in r²SCAN (our DFT code) with the channel's inner planes held. The barriers use this stack's line-up, HSE06 edges for the channel, and dielectric-dependent PBE0 edges for the vibrating glass. The channel is two mirrored halves, whose backs are capped with hydrogen and face each other across a gap.", "check_against_measurements": {"summary": "Barriers for holes were compared with 18 photoemission values from three groups, mostly of simple oxides on GaN. A change of insulator within one group's values was 0.63 eV off, against 1.03 eV for predicting no change, but among the metal oxides alone it was hardly better than predicting no change. Barriers for electrons failed the same check (1.6 eV off, no better than no change), and oxynitrides, the interface's own dipole and the other properties are unchecked.", "properties": {"barrier for holes": {"bar": "missed, with an error in a change of 0.63 eV, where 0.5 was allowed and predicting no change gives 1.03", "least_change_taken_as_resolved": "0.65 eV"}}, "failed": {"barrier for electrons": "an error in a change of 1.63 eV, against a bar of 0.50 and 1.60 for predicting no change"}}, "known_limit": "Against 12 measured cases on GaN and SiC, ten of this method's conduction edges were within about 0.8 eV, as often high as low. MgO's was about 3 eV too low, and that of an oxide of Al and Ti 1.5 eV too high. So a change in the barrier for electrons between insulators was no better than predicting none. Where our DFT code holds a lanthanide's 4f shell in the core, it uses pslibrary's PAW files with an added f projector. That projector was set by agreement with VASP, so a repeat in VASP isn't wholly independent.", "caveats": ["The learned potential treated Dy as Y. DFT has Dy with its 4f shell in the core, so the edges leave out any 4f levels.", "By our own rule, a cell is partly crystallised if its cations' strongest Bragg peak is over half a perfect crystal's. Glassy ones have 0.15 to 0.4 of it, and some lie between.", "The hybrid's gaps of these glasses can miss those of real films by about 2 eV either way. Silica's is 9.9 eV against a measured 8.9 (Afanas'ev and Stesmans, 2000), and MgO's barriers on GaN are 2.3 eV for holes and 0.1 for electrons, against a measured 1.2 and 2.8 (Supardan and colleagues, 2019)."], "quench_ps": 14.1, "partly_crystallised": false, "strongest_bragg_peak_of_the_cations": 0.13, "barriers_ev": {"electrons": 1.905, "holes": 0.861}, "r2scan_gap_at_one_k_point_ev": 1.139, "largest_force_left_ev_angstrom": 0.452, "structure_from_learned_potential": {"lattice_angstrom": [[9.228, 5.328, 0.0], [-9.228, 5.328, 0.0], [0.0, 0.0, 44.623]], "sites_fractional": [["Si", 0.9966, 0.5058, 0.6159], ["Si", 0.1658, 0.8397, 0.6126], ["Si", 0.9986, 0.999, 0.6141], ["Si", 0.1645, 0.3346, 0.6117], ["Si", 0.331, 0.662, 0.6136], ["Si", 0.3344, 0.17, 0.6109], ["Si", 0.495, 0.49, 0.6135], ["Si", 0.6695, 0.8341, 0.6171], ["Si", 0.4974, 0.9959, 0.6192], ["Si", 0.6646, 0.3314, 0.6145], ["Si", 0.8337, 0.6634, 0.6136], ["Si", 0.8375, 0.1688, 0.6146], ["C", 0.1666, 0.67, 0.6011], ["C", 0.3356, 0.0018, 0.6004], ["C", 0.1641, 0.1668, 0.5992], ["C", 0.3344, 0.4986, 0.599], ["C", 0.4999, 0.8311, 0.6025], ["C", 0.5017, 0.333, 0.5983], ["C", 0.6639, 0.6631, 0.6025], ["C", 0.8326, 0.9994, 0.6008], ["C", 0.6652, 0.1632, 0.602], ["C", 0.8308, 0.4984, 0.5996], ["C", 0.9967, 0.8319, 0.5992], ["C", 0.9994, 0.3391, 0.6002], ["Si", 0.1664, 0.6671, 0.558], ["Si", 0.3346, 0.0001, 0.5578], ["Si", 0.1656, 0.1664, 0.5572], ["Si", 0.334, 0.5, 0.557], ["Si", 0.5005, 0.8337, 0.5589], ["Si", 0.5008, 0.3337, 0.5568], ["Si", 0.6659, 0.6661, 0.5584], ["Si", 0.8328, 0.9998, 0.5582], ["Si", 0.6659, 0.1654, 0.5588], ["Si", 0.8331, 0.4994, 0.5576], ["Si", 0.9992, 0.8328, 0.5573], ["Si", 0.9992, 0.3347, 0.5578], ["C", 0.1667, 0.5, 0.5437], ["C", 0.3333, 0.8333, 0.5437], ["C", 0.1667, 1.0, 0.5437], ["C", 0.3333, 0.3333, 0.5437], ["C", 0.5, 0.6667, 0.5437], ["C", 0.5, 0.1667, 0.5437], ["C", 0.6667, 0.5, 0.5437], ["C", 0.8333, 0.8333, 0.5437], ["C", 0.6667, 1.0, 0.5437], ["C", 0.8333, 0.3333, 0.5437], ["C", 0.0, 0.6667, 0.5437], ["C", 0.0, 0.1667, 0.5437], ["Si", 0.1667, 0.5, 0.5013], ["Si", 0.3333, 0.8333, 0.5013], ["Si", 0.1667, 1.0, 0.5013], ["Si", 0.3333, 0.3333, 0.5013], ["Si", 0.5, 0.6667, 0.5013], ["Si", 0.5, 0.1667, 0.5013], ["Si", 0.6667, 0.5, 0.5013], ["Si", 0.8333, 0.8333, 0.5013], ["Si", 0.6667, 1.0, 0.5013], ["Si", 0.8333, 0.3333, 0.5013], ["Si", 0.0, 0.6667, 0.5013], ["Si", 0.0, 0.1667, 0.5013], ["C", 0.1667, 0.6667, 0.4871], ["C", 0.3333, 0.0, 0.4871], ["C", 0.1667, 0.1667, 0.4871], ["C", 0.3333, 0.5, 0.4871], ["C", 0.5, 0.8333, 0.4871], ["C", 0.5, 0.3333, 0.4871], ["C", 0.6667, 0.6667, 0.4871], ["C", 0.8333, 0.0, 0.4871], ["C", 0.6667, 0.1667, 0.4871], ["C", 0.8333, 0.5, 0.4871], ["C", 0.0, 0.8333, 0.4871], ["C", 0.0, 0.3333, 0.4871], ["Si", 0.1667, 0.6667, 0.4448], ["Si", 0.3333, 0.0, 0.4448], ["Si", 0.1667, 0.1667, 0.4448], ["Si", 0.3333, 0.5, 0.4448], ["Si", 0.5, 0.8333, 0.4448], ["Si", 0.5, 0.3333, 0.4448], ["Si", 0.6667, 0.6667, 0.4448], ["Si", 0.8333, 0.0, 0.4448], ["Si", 0.6667, 0.1667, 0.4448], ["Si", 0.8333, 0.5, 0.4448], ["Si", 0.0, 0.8333, 0.4448], ["Si", 0.0, 0.3333, 0.4448], ["C", 1.0, 0.5, 0.4309], ["C", 0.1667, 0.8333, 0.4309], ["C", 0.0, 0.0, 0.4309], ["C", 0.1667, 0.3333, 0.4309], ["C", 0.3333, 0.6667, 0.4309], ["C", 0.3333, 0.1667, 0.4309], ["C", 0.5, 0.5, 0.4309], ["C", 0.6667, 0.8333, 0.4309], ["C", 0.5, 1.0, 0.4309], ["C", 0.6667, 0.3333, 0.4309], ["C", 0.8333, 0.6667, 0.4309], ["C", 0.8333, 0.1667, 0.4309], ["Si", 1.0, 0.5, 0.3884], ["Si", 0.1667, 0.8333, 0.3884], ["Si", 0.0, 0.0, 0.3884], ["Si", 0.1667, 0.3333, 0.3884], ["Si", 0.3333, 0.6667, 0.3884], ["Si", 0.3333, 0.1667, 0.3884], ["Si", 0.5, 0.5, 0.3884], ["Si", 0.6667, 0.8333, 0.3884], ["Si", 0.5, 1.0, 0.3884], ["Si", 0.6667, 0.3333, 0.3884], ["Si", 0.8333, 0.6667, 0.3884], ["Si", 0.8333, 0.1667, 0.3884], ["C", 0.1667, 0.6667, 0.3743], ["C", 0.3333, 0.0, 0.3743], ["C", 0.1667, 0.1667, 0.3743], ["C", 0.3333, 0.5, 0.3743], ["C", 0.5, 0.8333, 0.3743], ["C", 0.5, 0.3333, 0.3743], ["C", 0.6667, 0.6667, 0.3743], ["C", 0.8333, 0.0, 0.3743], ["C", 0.6667, 0.1667, 0.3743], ["C", 0.8333, 0.5, 0.3743], ["C", 0.0, 0.8333, 0.3743], ["C", 0.0, 0.3333, 0.3743], ["H", 0.1667, 0.6667, 0.3503], ["H", 0.3333, 0.0, 0.3503], ["H", 0.1667, 0.1667, 0.3503], ["H", 0.3333, 0.5, 0.3503], ["H", 0.5, 0.8333, 0.3503], ["H", 0.5, 0.3333, 0.3503], ["H", 0.6667, 0.6667, 0.3503], ["H", 0.8333, 0.0, 0.3503], ["H", 0.6667, 0.1667, 0.3503], ["H", 0.8333, 0.5, 0.3503], ["H", 0.0, 0.8333, 0.3503], ["H", 0.0, 0.3333, 0.3503], ["Si", 0.0048, 0.5008, 0.0003], ["Si", 0.1721, 0.8361, 0.0002], ["Si", 0.0044, 0.0014, 0.9972], ["Si", 0.161, 0.33, 0.0034], ["Si", 0.3343, 0.667, 0.0043], ["Si", 0.3354, 0.1692, 0.9987], ["Si", 0.4929, 0.5045, 0.9966], ["Si", 0.6688, 0.8429, 0.0004], ["Si", 0.4953, 0.9955, 0.9993], ["Si", 0.6667, 0.3373, 0.998], ["Si", 0.833, 0.6724, 0.9974], ["Si", 0.8327, 0.1663, 0.0028], ["C", 0.1666, 0.6668, 0.0153], ["C", 0.336, 0.0041, 0.0144], ["C", 0.1678, 0.1671, 0.014], ["C", 0.3304, 0.4971, 0.0154], ["C", 0.5003, 0.8353, 0.0158], ["C", 0.5013, 0.3403, 0.0121], ["C", 0.6638, 0.6688, 0.0122], ["C", 0.8383, 0.0022, 0.0148], ["C", 0.6631, 0.1662, 0.0129], ["C", 0.8366, 0.5038, 0.0119], ["C", 0.0016, 0.8339, 0.0132], ["C", 0.9978, 0.3345, 0.0159], ["Si", 0.166, 0.6668, 0.057], ["Si", 0.3341, 0.0011, 0.0562], ["Si", 0.1668, 0.1659, 0.0562], ["Si", 0.3337, 0.499, 0.0572], ["Si", 0.5004, 0.8343, 0.0572], ["Si", 0.5003, 0.3352, 0.0552], ["Si", 0.6659, 0.6664, 0.0553], ["Si", 0.8345, 0.0002, 0.0566], ["Si", 0.6656, 0.1663, 0.056], ["Si", 0.8341, 0.5012, 0.0554], ["Si", 0.9999, 0.8335, 0.0555], ["Si", 0.9991, 0.3333, 0.0576], ["C", 0.1667, 0.5, 0.0704], ["C", 0.3333, 0.8333, 0.0704], ["C", 0.1667, 1.0, 0.0704], ["C", 0.3333, 0.3333, 0.0704], ["C", 0.5, 0.6667, 0.0704], ["C", 0.5, 0.1667, 0.0704], ["C", 0.6667, 0.5, 0.0704], ["C", 0.8333, 0.8333, 0.0704], ["C", 0.6667, 1.0, 0.0704], ["C", 0.8333, 0.3333, 0.0704], ["C", 0.0, 0.6667, 0.0704], ["C", 0.0, 0.1667, 0.0704], ["Si", 0.1667, 0.5, 0.1129], ["Si", 0.3333, 0.8333, 0.1129], ["Si", 0.1667, 1.0, 0.1129], ["Si", 0.3333, 0.3333, 0.1129], ["Si", 0.5, 0.6667, 0.1129], ["Si", 0.5, 0.1667, 0.1129], ["Si", 0.6667, 0.5, 0.1129], ["Si", 0.8333, 0.8333, 0.1129], ["Si", 0.6667, 1.0, 0.1129], ["Si", 0.8333, 0.3333, 0.1129], ["Si", 0.0, 0.6667, 0.1129], ["Si", 0.0, 0.1667, 0.1129], ["C", 0.1667, 0.6667, 0.127], ["C", 0.3333, 0.0, 0.127], ["C", 0.1667, 0.1667, 0.127], ["C", 0.3333, 0.5, 0.127], ["C", 0.5, 0.8333, 0.127], ["C", 0.5, 0.3333, 0.127], ["C", 0.6667, 0.6667, 0.127], ["C", 0.8333, 0.0, 0.127], ["C", 0.6667, 0.1667, 0.127], ["C", 0.8333, 0.5, 0.127], ["C", 0.0, 0.8333, 0.127], ["C", 0.0, 0.3333, 0.127], ["Si", 0.1667, 0.6667, 0.1693], ["Si", 0.3333, 0.0, 0.1693], ["Si", 0.1667, 0.1667, 0.1693], ["Si", 0.3333, 0.5, 0.1693], ["Si", 0.5, 0.8333, 0.1693], ["Si", 0.5, 0.3333, 0.1693], ["Si", 0.6667, 0.6667, 0.1693], ["Si", 0.8333, 0.0, 0.1693], ["Si", 0.6667, 0.1667, 0.1693], ["Si", 0.8333, 0.5, 0.1693], ["Si", 0.0, 0.8333, 0.1693], ["Si", 0.0, 0.3333, 0.1693], ["C", 1.0, 0.5, 0.1833], ["C", 0.1667, 0.8333, 0.1833], ["C", 0.0, 0.0, 0.1833], ["C", 0.1667, 0.3333, 0.1833], ["C", 0.3333, 0.6667, 0.1833], ["C", 0.3333, 0.1667, 0.1833], ["C", 0.5, 0.5, 0.1833], ["C", 0.6667, 0.8333, 0.1833], ["C", 0.5, 1.0, 0.1833], ["C", 0.6667, 0.3333, 0.1833], ["C", 0.8333, 0.6667, 0.1833], ["C", 0.8333, 0.1667, 0.1833], ["Si", 1.0, 0.5, 0.2257], ["Si", 0.1667, 0.8333, 0.2257], ["Si", 0.0, 0.0, 0.2257], ["Si", 0.1667, 0.3333, 0.2257], ["Si", 0.3333, 0.6667, 0.2257], ["Si", 0.3333, 0.1667, 0.2257], ["Si", 0.5, 0.5, 0.2257], ["Si", 0.6667, 0.8333, 0.2257], ["Si", 0.5, 1.0, 0.2257], ["Si", 0.6667, 0.3333, 0.2257], ["Si", 0.8333, 0.6667, 0.2257], ["Si", 0.8333, 0.1667, 0.2257], ["C", 0.1667, 0.6667, 0.2398], ["C", 0.3333, 0.0, 0.2398], ["C", 0.1667, 0.1667, 0.2398], ["C", 0.3333, 0.5, 0.2398], ["C", 0.5, 0.8333, 0.2398], ["C", 0.5, 0.3333, 0.2398], ["C", 0.6667, 0.6667, 0.2398], ["C", 0.8333, 0.0, 0.2398], ["C", 0.6667, 0.1667, 0.2398], ["C", 0.8333, 0.5, 0.2398], ["C", 0.0, 0.8333, 0.2398], ["C", 0.0, 0.3333, 0.2398], ["H", 0.1667, 0.6667, 0.2638], ["H", 0.3333, 0.0, 0.2638], ["H", 0.1667, 0.1667, 0.2638], ["H", 0.3333, 0.5, 0.2638], ["H", 0.5, 0.8333, 0.2638], ["H", 0.5, 0.3333, 0.2638], ["H", 0.6667, 0.6667, 0.2638], ["H", 0.8333, 0.0, 0.2638], ["H", 0.6667, 0.1667, 0.2638], ["H", 0.8333, 0.5, 0.2638], ["H", 0.0, 0.8333, 0.2638], ["H", 0.0, 0.3333, 0.2638], ["B", 0.1484, 0.5125, 0.7372], ["N", 0.2537, 0.6434, 0.7279], ["Dy", 0.2949, 0.286, 0.9293], ["N", 0.8446, 0.6993, 0.8973], ["O", 0.1914, 0.8625, 0.7403], ["O", 0.1883, 0.0123, 0.6898], ["Dy", 0.58, 0.7261, 0.7528], ["B", 0.8156, 0.5586, 0.8878], ["N", 0.0619, 0.3838, 0.7482], ["O", 0.1041, 0.0957, 0.8314], ["O", 0.4982, 0.8013, 0.9232], ["N", 0.5882, 0.4763, 0.7242], ["O", 0.5783, 0.3225, 0.8287], ["N", 0.0113, 0.0101, 0.9597], ["O", 0.896, 0.3136, 0.8661], ["B", 0.8458, 0.8667, 0.791], ["O", 0.8233, 0.8496, 0.8563], ["O", 0.4831, 0.8801, 0.8627], ["Dy", 0.8102, 0.3201, 0.6781], ["O", 0.4757, 0.5253, 0.8406], ["O", 0.0377, 0.4909, 0.9632], ["B", 0.8916, 0.5616, 0.7824], ["O", 0.6889, 0.1639, 0.7936], ["O", 0.3089, 0.6238, 0.6503], ["O", 0.3154, 0.9007, 0.9154], ["O", 0.2943, 0.8979, 0.8168], ["O", 0.3987, 0.3772, 0.8844], ["B", 0.1161, 0.9636, 0.6624], ["Dy", 0.0926, 0.2003, 0.7706], ["B", 0.7405, 0.3136, 0.9399], ["O", 0.1896, 0.4802, 0.8716], ["B", 0.3095, 0.5174, 0.7958], ["Dy", 0.2734, 0.7778, 0.7739], ["O", 0.6592, 0.3365, 0.6508], ["Dy", 0.3044, 0.7123, 0.8885], ["B", 0.211, 0.1453, 0.7029], ["O", 0.867, 0.1367, 0.7454], ["N", 0.0148, 0.999, 0.6522], ["B", 0.3945, 0.3104, 0.6652], ["O", 0.0362, 0.6157, 0.7872], ["N", 0.6651, 0.8709, 0.963], ["O", 0.2549, 0.4774, 0.6927], ["B", 0.0591, 0.968, 0.8166], ["Dy", 0.6074, 0.7775, 0.8409], ["O", 0.9863, 0.6884, 0.6944], ["N", 0.4775, 0.9776, 0.6566], ["O", 0.0103, 0.9561, 0.8915], ["O", 0.8209, 0.32, 0.7278], ["O", 0.6906, 0.8332, 0.6537], ["O", 0.7859, 0.8198, 0.7152], ["N", 0.6725, 0.3403, 0.9605], ["B", 0.8675, 0.3601, 0.8919], ["O", 0.862, 0.1803, 0.651], ["O", 0.1552, 0.865, 0.6496], ["N", 0.7954, 0.268, 0.9179], ["O", 0.3614, 0.2859, 0.7482], ["Dy", 0.8621, 0.0172, 0.6863], ["N", 0.1943, 0.837, 0.9631], ["B", 0.6615, 0.3908, 0.8036], ["Dy", 0.9712, 0.8023, 0.7366], ["Dy", 0.9042, 0.1145, 0.937], ["Dy", 0.0562, 0.4748, 0.8288], ["O", 0.0974, 0.1283, 0.7192], ["O", 0.4027, 0.5447, 0.7733], ["Dy", 0.2556, 0.8362, 0.6949], ["N", 0.9914, 0.9496, 0.7863], ["O", 0.4769, 0.4544, 0.6524], ["B", 0.8954, 0.8315, 0.8799], ["Dy", 0.328, 0.2876, 0.8359], ["Dy", 0.0302, 0.8424, 0.9328], ["O", 0.692, 0.4625, 0.8721], ["O", 0.2837, 0.6199, 0.8084], ["N", 0.8205, 0.585, 0.7575], ["N", 0.9864, 0.527, 0.6544], ["O", 0.5239, 0.64, 0.8867], ["N", 0.4753, 0.9575, 0.9602], ["N", 0.5432, 0.1847, 0.8726], ["O", 0.3453, 0.1887, 0.7949], ["N", 0.5888, 0.3736, 0.7754], ["O", 0.1478, 0.707, 0.852], ["B", 0.3582, 0.5655, 0.9489], ["O", 0.1403, 0.3348, 0.9657], ["B", 0.2443, 0.486, 0.6628], ["Dy", 0.6606, 0.7065, 0.9282], ["O", 0.6857, 0.0729, 0.6948], ["B", 0.3238, 0.8991, 0.9465], ["B", 0.788, 0.1448, 0.8102], ["O", 0.7669, 0.0024, 0.9002], ["B", 0.6123, 0.323, 0.8608], ["N", 0.4561, 0.5131, 0.9564], ["B", 0.5425, 0.024, 0.6846], ["B", 0.1287, 0.4493, 0.9515], ["B", 0.915, 0.2823, 0.7401], ["B", 0.9471, 0.6275, 0.6667], ["O", 0.3376, 0.1732, 0.9628], ["O", 0.8277, 0.6856, 0.9611], ["N", 0.3532, 0.2812, 0.6963], ["N", 0.2341, 0.5068, 0.9261], ["B", 0.4319, 0.2817, 0.7738], ["O", 0.483, 0.6822, 0.7054], ["O", 0.8088, 0.4705, 0.8068], ["Dy", 0.5151, 0.0572, 0.8305], ["N", 0.7077, 0.7879, 0.7949], ["Dy", 0.5782, 0.0394, 0.9025], ["Dy", 0.6312, 0.0945, 0.7452], ["Dy", 0.6544, 0.6432, 0.6831], ["B", 0.441, 0.3572, 0.7223], ["B", 0.6702, 0.482, 0.7512], ["O", 0.3407, 0.1929, 0.6472], ["O", 0.2189, 0.3753, 0.8063], ["B", 0.469, 0.5131, 0.8714], ["O", 0.9351, 0.23, 0.8089], ["N", 0.0898, 0.2535, 0.9031], ["B", 0.1694, 0.8182, 0.8337], ["O", 0.9102, 0.5093, 0.8951], ["O", 0.5079, 0.8797, 0.7635], ["O", 0.4596, 0.0218, 0.7095], ["O", 0.0634, 0.8547, 0.8301], ["O", 0.3338, 0.6535, 0.9679], ["B", 0.3394, 0.6049, 0.7083], ["Dy", 0.93, 0.1019, 0.8638], ["B", 0.165, 0.4025, 0.8977], ["O", 0.1751, 0.3562, 0.6484], ["O", 0.7253, 0.037, 0.8319], ["O", 0.8427, 0.6571, 0.6515], ["B", 0.5424, 0.8719, 0.9503]]}, "structure_after_r2scan": {"lattice_angstrom": [[9.228, 5.328, 0.0], [-9.228, 5.328, 0.0], [0.0, 0.0, 44.623]], "sites_fractional": [["Si", 0.997, 0.5057, 0.6157], ["Si", 0.1656, 0.8394, 0.6127], ["Si", 0.9993, 0.9987, 0.6142], ["Si", 0.1636, 0.3337, 0.6119], ["Si", 0.3304, 0.6611, 0.6139], ["Si", 0.3336, 0.1688, 0.6115], ["Si", 0.495, 0.4878, 0.6142], ["Si", 0.6678, 0.831, 0.6167], ["Si", 0.4976, 0.9946, 0.6183], ["Si", 0.6647, 0.3301, 0.6144], ["Si", 0.8332, 0.6625, 0.6133], ["Si", 0.8363, 0.1678, 0.614], ["C", 0.1672, 0.67, 0.6011], ["C", 0.335, 0.0013, 0.6003], ["C", 0.1643, 0.1666, 0.5992], ["C", 0.3345, 0.4976, 0.5993], ["C", 0.4993, 0.8292, 0.6021], ["C", 0.501, 0.3312, 0.5986], ["C", 0.6632, 0.6611, 0.6023], ["C", 0.832, 0.998, 0.6008], ["C", 0.665, 0.1626, 0.6014], ["C", 0.8305, 0.4975, 0.5993], ["C", 0.9965, 0.8311, 0.5991], ["C", 0.9991, 0.3379, 0.6], ["Si", 0.1665, 0.6673, 0.5581], ["Si", 0.3344, 0.0002, 0.5579], ["Si", 0.1657, 0.1664, 0.5573], ["Si", 0.3343, 0.4998, 0.5574], ["Si", 0.5003, 0.833, 0.5589], ["Si", 0.5007, 0.3334, 0.5571], ["Si", 0.6654, 0.6653, 0.5584], ["Si", 0.8327, 0.9994, 0.5582], ["Si", 0.6658, 0.1654, 0.5587], ["Si", 0.8329, 0.4991, 0.5577], ["Si", 0.9992, 0.8328, 0.5574], ["Si", 0.9993, 0.3346, 0.5578], ["C", 0.1667, 0.5, 0.5437], ["C", 0.3333, 0.8333, 0.5437], ["C", 0.1667, 1.0, 0.5437], ["C", 0.3333, 0.3333, 0.5437], ["C", 0.5, 0.6667, 0.5437], ["C", 0.5, 0.1667, 0.5437], ["C", 0.6667, 0.5, 0.5437], ["C", 0.8333, 0.8333, 0.5437], ["C", 0.6667, 1.0, 0.5437], ["C", 0.8333, 0.3333, 0.5437], ["C", 0.0, 0.6667, 0.5437], ["C", 0.0, 0.1667, 0.5437], ["Si", 0.1667, 0.5, 0.5013], ["Si", 0.3333, 0.8333, 0.5013], ["Si", 0.1667, 1.0, 0.5013], ["Si", 0.3333, 0.3333, 0.5013], ["Si", 0.5, 0.6667, 0.5013], ["Si", 0.5, 0.1667, 0.5013], ["Si", 0.6667, 0.5, 0.5013], ["Si", 0.8333, 0.8333, 0.5013], ["Si", 0.6667, 1.0, 0.5013], ["Si", 0.8333, 0.3333, 0.5013], ["Si", 0.0, 0.6667, 0.5013], ["Si", 0.0, 0.1667, 0.5013], ["C", 0.1667, 0.6667, 0.4871], ["C", 0.3333, 0.0, 0.4871], ["C", 0.1667, 0.1667, 0.4871], ["C", 0.3333, 0.5, 0.4871], ["C", 0.5, 0.8333, 0.4871], ["C", 0.5, 0.3333, 0.4871], ["C", 0.6667, 0.6667, 0.4871], ["C", 0.8333, 0.0, 0.4871], ["C", 0.6667, 0.1667, 0.4871], ["C", 0.8333, 0.5, 0.4871], ["C", 0.0, 0.8333, 0.4871], ["C", 0.0, 0.3333, 0.4871], ["Si", 0.1667, 0.6667, 0.4448], ["Si", 0.3333, 0.0, 0.4448], ["Si", 0.1667, 0.1667, 0.4448], ["Si", 0.3333, 0.5, 0.4448], ["Si", 0.5, 0.8333, 0.4448], ["Si", 0.5, 0.3333, 0.4448], ["Si", 0.6667, 0.6667, 0.4448], ["Si", 0.8333, 0.0, 0.4448], ["Si", 0.6667, 0.1667, 0.4448], ["Si", 0.8333, 0.5, 0.4448], ["Si", 0.0, 0.8333, 0.4448], ["Si", 0.0, 0.3333, 0.4448], ["C", 1.0, 0.5, 0.4309], ["C", 0.1667, 0.8333, 0.4309], ["C", 0.0, 0.0, 0.4309], ["C", 0.1667, 0.3333, 0.4309], ["C", 0.3333, 0.6667, 0.4309], ["C", 0.3333, 0.1667, 0.4309], ["C", 0.5, 0.5, 0.4309], ["C", 0.6667, 0.8333, 0.4309], ["C", 0.5, 1.0, 0.4309], ["C", 0.6667, 0.3333, 0.4309], ["C", 0.8333, 0.6667, 0.4309], ["C", 0.8333, 0.1667, 0.4309], ["Si", 1.0, 0.5, 0.3884], ["Si", 0.1667, 0.8333, 0.3884], ["Si", 0.0, 0.0, 0.3884], ["Si", 0.1667, 0.3333, 0.3884], ["Si", 0.3333, 0.6667, 0.3884], ["Si", 0.3333, 0.1667, 0.3884], ["Si", 0.5, 0.5, 0.3884], ["Si", 0.6667, 0.8333, 0.3884], ["Si", 0.5, 1.0, 0.3884], ["Si", 0.6667, 0.3333, 0.3884], ["Si", 0.8333, 0.6667, 0.3884], ["Si", 0.8333, 0.1667, 0.3884], ["C", 0.1667, 0.6667, 0.3743], ["C", 0.3333, 0.0, 0.3743], ["C", 0.1667, 0.1667, 0.3743], ["C", 0.3333, 0.5, 0.3743], ["C", 0.5, 0.8333, 0.3743], ["C", 0.5, 0.3333, 0.3743], ["C", 0.6667, 0.6667, 0.3743], ["C", 0.8333, 0.0, 0.3743], ["C", 0.6667, 0.1667, 0.3743], ["C", 0.8333, 0.5, 0.3743], ["C", 0.0, 0.8333, 0.3743], ["C", 0.0, 0.3333, 0.3743], ["H", 0.1667, 0.6667, 0.3503], ["H", 0.3333, 0.0, 0.3503], ["H", 0.1667, 0.1667, 0.3503], ["H", 0.3333, 0.5, 0.3503], ["H", 0.5, 0.8333, 0.3503], ["H", 0.5, 0.3333, 0.3503], ["H", 0.6667, 0.6667, 0.3503], ["H", 0.8333, 0.0, 0.3503], ["H", 0.6667, 0.1667, 0.3503], ["H", 0.8333, 0.5, 0.3503], ["H", 0.0, 0.8333, 0.3503], ["H", 0.0, 0.3333, 0.3503], ["Si", 0.0036, 0.5017, 0.9999], ["Si", 0.1714, 0.8358, 0.9999], ["Si", 0.0042, 0.001, 0.9973], ["Si", 0.1607, 0.3285, 0.0028], ["Si", 0.333, 0.6665, 0.0038], ["Si", 0.3341, 0.1694, 0.9978], ["Si", 0.4922, 0.5038, 0.9962], ["Si", 0.6673, 0.8427, 0.9995], ["Si", 0.4927, 0.994, 0.999], ["Si", 0.6665, 0.338, 0.9977], ["Si", 0.8316, 0.6713, 0.9973], ["Si", 0.8302, 0.165, 0.0088], ["C", 0.1658, 0.6662, 0.015], ["C", 0.3352, 0.0047, 0.0141], ["C", 0.1671, 0.1666, 0.0139], ["C", 0.3288, 0.4964, 0.015], ["C", 0.4994, 0.8347, 0.0154], ["C", 0.5006, 0.3393, 0.0118], ["C", 0.6631, 0.6693, 0.0117], ["C", 0.8367, 0.0016, 0.0147], ["C", 0.6621, 0.1658, 0.0126], ["C", 0.8354, 0.5033, 0.0119], ["C", 0.0003, 0.833, 0.0131], ["C", 0.9967, 0.3337, 0.0155], ["Si", 0.1656, 0.6668, 0.0568], ["Si", 0.3336, 0.0009, 0.056], ["Si", 0.1673, 0.1659, 0.0561], ["Si", 0.3336, 0.4987, 0.0568], ["Si", 0.4997, 0.8335, 0.0569], ["Si", 0.5001, 0.3355, 0.055], ["Si", 0.6653, 0.6663, 0.0551], ["Si", 0.8344, 0.9995, 0.0572], ["Si", 0.6645, 0.1659, 0.0568], ["Si", 0.8341, 0.5018, 0.0553], ["Si", 0.0002, 0.8333, 0.0554], ["Si", 0.9999, 0.3339, 0.058], ["C", 0.1667, 0.5, 0.0704], ["C", 0.3333, 0.8333, 0.0704], ["C", 0.1667, 1.0, 0.0704], ["C", 0.3333, 0.3333, 0.0704], ["C", 0.5, 0.6667, 0.0704], ["C", 0.5, 0.1667, 0.0704], ["C", 0.6667, 0.5, 0.0704], ["C", 0.8333, 0.8333, 0.0704], ["C", 0.6667, 1.0, 0.0704], ["C", 0.8333, 0.3333, 0.0704], ["C", 0.0, 0.6667, 0.0704], ["C", 0.0, 0.1667, 0.0704], ["Si", 0.1667, 0.5, 0.1129], ["Si", 0.3333, 0.8333, 0.1129], ["Si", 0.1667, 1.0, 0.1129], ["Si", 0.3333, 0.3333, 0.1129], ["Si", 0.5, 0.6667, 0.1129], ["Si", 0.5, 0.1667, 0.1129], ["Si", 0.6667, 0.5, 0.1129], ["Si", 0.8333, 0.8333, 0.1129], ["Si", 0.6667, 1.0, 0.1129], ["Si", 0.8333, 0.3333, 0.1129], ["Si", 0.0, 0.6667, 0.1129], ["Si", 0.0, 0.1667, 0.1129], ["C", 0.1667, 0.6667, 0.127], ["C", 0.3333, 0.0, 0.127], ["C", 0.1667, 0.1667, 0.127], ["C", 0.3333, 0.5, 0.127], ["C", 0.5, 0.8333, 0.127], ["C", 0.5, 0.3333, 0.127], ["C", 0.6667, 0.6667, 0.127], ["C", 0.8333, 0.0, 0.127], ["C", 0.6667, 0.1667, 0.127], ["C", 0.8333, 0.5, 0.127], ["C", 0.0, 0.8333, 0.127], ["C", 0.0, 0.3333, 0.127], ["Si", 0.1667, 0.6667, 0.1693], ["Si", 0.3333, 0.0, 0.1693], ["Si", 0.1667, 0.1667, 0.1693], ["Si", 0.3333, 0.5, 0.1693], ["Si", 0.5, 0.8333, 0.1693], ["Si", 0.5, 0.3333, 0.1693], ["Si", 0.6667, 0.6667, 0.1693], ["Si", 0.8333, 0.0, 0.1693], ["Si", 0.6667, 0.1667, 0.1693], ["Si", 0.8333, 0.5, 0.1693], ["Si", 0.0, 0.8333, 0.1693], ["Si", 0.0, 0.3333, 0.1693], ["C", 1.0, 0.5, 0.1833], ["C", 0.1667, 0.8333, 0.1833], ["C", 0.0, 0.0, 0.1833], ["C", 0.1667, 0.3333, 0.1833], ["C", 0.3333, 0.6667, 0.1833], ["C", 0.3333, 0.1667, 0.1833], ["C", 0.5, 0.5, 0.1833], ["C", 0.6667, 0.8333, 0.1833], ["C", 0.5, 1.0, 0.1833], ["C", 0.6667, 0.3333, 0.1833], ["C", 0.8333, 0.6667, 0.1833], ["C", 0.8333, 0.1667, 0.1833], ["Si", 1.0, 0.5, 0.2257], ["Si", 0.1667, 0.8333, 0.2257], ["Si", 0.0, 0.0, 0.2257], ["Si", 0.1667, 0.3333, 0.2257], ["Si", 0.3333, 0.6667, 0.2257], ["Si", 0.3333, 0.1667, 0.2257], ["Si", 0.5, 0.5, 0.2257], ["Si", 0.6667, 0.8333, 0.2257], ["Si", 0.5, 1.0, 0.2257], ["Si", 0.6667, 0.3333, 0.2257], ["Si", 0.8333, 0.6667, 0.2257], ["Si", 0.8333, 0.1667, 0.2257], ["C", 0.1667, 0.6667, 0.2398], ["C", 0.3333, 0.0, 0.2398], ["C", 0.1667, 0.1667, 0.2398], ["C", 0.3333, 0.5, 0.2398], ["C", 0.5, 0.8333, 0.2398], ["C", 0.5, 0.3333, 0.2398], ["C", 0.6667, 0.6667, 0.2398], ["C", 0.8333, 0.0, 0.2398], ["C", 0.6667, 0.1667, 0.2398], ["C", 0.8333, 0.5, 0.2398], ["C", 0.0, 0.8333, 0.2398], ["C", 0.0, 0.3333, 0.2398], ["H", 0.1667, 0.6667, 0.2638], ["H", 0.3333, 0.0, 0.2638], ["H", 0.1667, 0.1667, 0.2638], ["H", 0.3333, 0.5, 0.2638], ["H", 0.5, 0.8333, 0.2638], ["H", 0.5, 0.3333, 0.2638], ["H", 0.6667, 0.6667, 0.2638], ["H", 0.8333, 0.0, 0.2638], ["H", 0.6667, 0.1667, 0.2638], ["H", 0.8333, 0.5, 0.2638], ["H", 0.0, 0.8333, 0.2638], ["H", 0.0, 0.3333, 0.2638], ["B", 0.1467, 0.5012, 0.7311], ["N", 0.2525, 0.6324, 0.7222], ["Dy", 0.2929, 0.2913, 0.9276], ["N", 0.8446, 0.7023, 0.8962], ["O", 0.2017, 0.8465, 0.7393], ["O", 0.1804, 0.0033, 0.6913], ["Dy", 0.6062, 0.7605, 0.753], ["B", 0.8107, 0.5573, 0.8894], ["N", 0.0608, 0.3754, 0.7435], ["O", 0.1164, 0.1206, 0.8277], ["O", 0.5024, 0.8085, 0.9224], ["N", 0.6028, 0.471, 0.7251], ["O", 0.6028, 0.375, 0.8335], ["N", 0.0029, 0.0042, 0.96], ["O", 0.881, 0.3064, 0.8645], ["B", 0.8533, 0.8561, 0.794], ["O", 0.8473, 0.8632, 0.8543], ["O", 0.4812, 0.8822, 0.8609], ["Dy", 0.816, 0.3228, 0.6782], ["O", 0.4659, 0.5388, 0.8393], ["O", 0.0338, 0.4868, 0.963], ["B", 0.9064, 0.5886, 0.7835], ["O", 0.6988, 0.187, 0.7931], ["O", 0.309, 0.6226, 0.6506], ["O", 0.3163, 0.9009, 0.915], ["O", 0.3049, 0.8713, 0.8129], ["O", 0.3849, 0.3788, 0.8814], ["B", 0.1142, 0.9629, 0.6631], ["Dy", 0.0705, 0.1885, 0.7723], ["B", 0.7391, 0.3115, 0.9392], ["O", 0.1763, 0.4847, 0.8717], ["B", 0.3055, 0.5023, 0.79], ["Dy", 0.2812, 0.7471, 0.7713], ["O", 0.6615, 0.3328, 0.6508], ["Dy", 0.309, 0.715, 0.888], ["B", 0.2253, 0.1387, 0.7068], ["O", 0.8552, 0.1339, 0.7462], ["N", 0.0147, 0.9996, 0.6524], ["B", 0.3982, 0.3051, 0.6664], ["O", 0.0489, 0.6434, 0.7886], ["N", 0.6684, 0.8775, 0.9621], ["O", 0.2888, 0.4749, 0.6913], ["B", 0.0812, 0.9846, 0.817], ["Dy", 0.6237, 0.7938, 0.8429], ["O", 0.9824, 0.6875, 0.6942], ["N", 0.4782, 0.9741, 0.6555], ["O", 0.9895, 0.9643, 0.8971], ["O", 0.8173, 0.3222, 0.7278], ["O", 0.6871, 0.8267, 0.6533], ["O", 0.7941, 0.8237, 0.7151], ["N", 0.6719, 0.3356, 0.9604], ["B", 0.862, 0.3577, 0.8907], ["O", 0.8577, 0.1786, 0.6504], ["O", 0.1552, 0.8661, 0.6496], ["N", 0.7937, 0.2668, 0.917], ["O", 0.4084, 0.2438, 0.7481], ["Dy", 0.8423, 0.003, 0.683], ["N", 0.1939, 0.8371, 0.9627], ["B", 0.6803, 0.429, 0.8078], ["Dy", 0.9931, 0.8193, 0.7368], ["Dy", 0.9029, 0.0946, 0.9302], ["Dy", 0.0349, 0.4937, 0.8316], ["O", 0.1274, 0.1254, 0.7274], ["O", 0.4029, 0.598, 0.7702], ["Dy", 0.2552, 0.8263, 0.6933], ["N", 0.9988, 0.9397, 0.7886], ["O", 0.4794, 0.4502, 0.653], ["B", 0.8952, 0.8399, 0.881], ["Dy", 0.3535, 0.2967, 0.832], ["Dy", 0.0245, 0.8391, 0.934], ["O", 0.6711, 0.4465, 0.8835], ["O", 0.2249, 0.5472, 0.8056], ["N", 0.8342, 0.6037, 0.7582], ["N", 0.9885, 0.5292, 0.654], ["O", 0.5145, 0.6402, 0.8867], ["N", 0.4739, 0.9585, 0.96], ["N", 0.5247, 0.1802, 0.8684], ["O", 0.4039, 0.1726, 0.7984], ["N", 0.6056, 0.4052, 0.7799], ["O", 0.1554, 0.7165, 0.8524], ["B", 0.3556, 0.5649, 0.9487], ["O", 0.1346, 0.3291, 0.9653], ["B", 0.255, 0.4843, 0.6627], ["Dy", 0.6535, 0.7019, 0.9278], ["O", 0.682, 0.0757, 0.6947], ["B", 0.3236, 0.8997, 0.9461], ["B", 0.7918, 0.1584, 0.8089], ["O", 0.756, 0.0002, 0.8932], ["B", 0.6053, 0.3281, 0.8639], ["N", 0.4552, 0.5138, 0.9561], ["B", 0.5394, 0.0242, 0.6836], ["B", 0.1238, 0.4434, 0.9511], ["B", 0.9087, 0.2787, 0.7391], ["B", 0.9465, 0.6275, 0.6664], ["O", 0.3331, 0.1759, 0.9618], ["O", 0.825, 0.6815, 0.9608], ["N", 0.3665, 0.2719, 0.698], ["N", 0.2316, 0.5028, 0.9261], ["B", 0.4684, 0.2737, 0.7762], ["O", 0.5, 0.6891, 0.7067], ["O", 0.8282, 0.5041, 0.8096], ["Dy", 0.5118, 0.0576, 0.8255], ["N", 0.7136, 0.7837, 0.797], ["Dy", 0.5716, 0.0422, 0.899], ["Dy", 0.6191, 0.1093, 0.7439], ["Dy", 0.6627, 0.6359, 0.6854], ["B", 0.4643, 0.3394, 0.7235], ["B", 0.6844, 0.4968, 0.7533], ["O", 0.3378, 0.189, 0.6479], ["O", 0.2761, 0.3605, 0.792], ["B", 0.455, 0.5172, 0.8696], ["O", 0.9414, 0.2413, 0.8091], ["N", 0.083, 0.2562, 0.9016], ["B", 0.1909, 0.8258, 0.8323], ["O", 0.9112, 0.5099, 0.8918], ["O", 0.5207, 0.8996, 0.7638], ["O", 0.4532, 0.0186, 0.7078], ["O", 0.1203, 0.9037, 0.8337], ["O", 0.3324, 0.6538, 0.9673], ["B", 0.3565, 0.6035, 0.7071], ["Dy", 0.9368, 0.1177, 0.8592], ["B", 0.1571, 0.4055, 0.897], ["O", 0.174, 0.3551, 0.6485], ["O", 0.727, 0.0421, 0.8289], ["O", 0.842, 0.6562, 0.651], ["B", 0.5447, 0.8786, 0.9494]]}, "definitions": "The barrier for holes is the channel's valence edge less the insulator's, and that for electrons is the insulator's conduction edge less the channel's. By our own rule, the glass's valence edge passes over one filled level for every 20 anions, which in oxides usually puts it 0.2 to 0.7 eV under the highest, and with nitrogen can put it further. Its conduction edge passes over up to as many empty levels that are spread over fewer than ten atoms.", "run_times": ["r²SCAN and HSE06 on the channel's crystal in our DFT code (8 atoms): 8 s on 16 vCPUs (Intel Xeon).", "melt, quench and vibrations of the glass with PET-MAD, 6 runs (120 atoms): 1,393 to 1,706 s each on 4 vCPUs (Intel Xeon).", "r²SCAN relaxation of the glass in our DFT code, 6 runs (120 atoms): 277 to 941 s each on 16 vCPUs (Intel Xeon).", "levels of the glass in our DFT code, once with HSE06 and twice with dielectric-dependent PBE0, 6 runs (120 atoms): 308 to 363 s each on 16 vCPUs (Intel Xeon).", "melt and quench of the insulator on the channel with PET-MAD, 10 runs (294 atoms): 1,207 to 2,501 s each on 16 vCPUs (AMD EPYC).", "r²SCAN relaxation of the stack in our DFT code, 10 runs (390 atoms): 227 to 602 s each on 16 vCPUs (Intel Xeon)."]}